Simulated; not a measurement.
{"formula": "Y3Cu2In", "space_group": "P4/mmm", "property": "Bader charges", "method": {"name": "r²SCAN, with Bader's analysis of the density", "program": "our DFT code", "known_error": "In our tests on over 100 crystals, our DFT code's and VASP's mean charges of an element differed by 0.01 e in the median, and by about 0.3 e at most, in perchlorates, where our DFT code's match a calculation with all the electrons."}, "notes": ["A Bader charge is not an oxidation state: in a salt it's usually smaller, and in an alloy it also counts how the atoms share the space.", "Our own script averages the atoms' charges, and gives any maximum of the density on a bond between two like atoms of a non-metal or metalloid to those atoms.", "Electrons between the atoms, as in an electride, count as an atom's unless the density has a maximum there."], "structure": {"cell": {"a": 3.505, "c": 11.089}, "sites": [["Y", "1a", 0, 0, 0], ["Y", "2g", 0, 0, 0.308], ["Cu", "2h", 0.5, 0.5, 0.1561], ["In", "1d", 0.5, 0.5, 0.5]], "relaxed_in": "r²SCAN", "starting_structure": "a calculated one from the Alexandria database"}, "values": {"mean_charges_e": {"Y": 1.49, "Cu": -1.56, "In": -1.35}, "mean_basin_volumes_Å3": {"Y": 17.2, "Cu": 25.5, "In": 33.4}}, "ground_state": {"method": "r²SCAN", "program": "our DFT code", "energy_above_hull_meV_per_atom": 43, "magnetic_order": "none"}, "run_times": {"this_property": ["Our DFT code, r²SCAN single point with Bader charges (6 atoms, 588 k-points): 18 s on 4 vCPUs (AMD EPYC)."]}}